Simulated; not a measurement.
{"formula": "K3Au5Pb", "space_group": "Imma", "property": "band gap", "method": {"name": "HSE06, without phonons or spin–orbit coupling", "program": "dft", "known_error": "In our tests HSE06 closed several narrow gaps, of up to 0.3 eV, and an optical one of 0.75 eV. A zero can also be false where the real crystal has a lower symmetry."}, "structure": {"cell": {"a": 5.699, "b": 19.676, "c": 8.508}, "sites": [["K", "4e", 0, 0.25, 0.375], ["K", "8h", 0, 0.0843, 0.621], ["Au", "4a", 0, 0, 0], ["Au", "8g", 0.25, 0.0661, 0.25], ["Au", "8h", 0, 0.1437, 0.0376], ["Pb", "4e", 0, 0.25, 0.8323]], "relaxed_in": "r²SCAN", "starting_structure": "a calculated one from the Materials Project"}, "values": {"band_gap_eV": 0.0, "band_gap_with_spin_orbit_eV": null}, "ground_state": {"method": "r²SCAN", "program": "dft", "energy_above_hull_meV_per_atom": 0, "band_gap_eV": 0.0, "band_gap_with_spin_orbit_eV": 0.0, "magnetic_order": "none"}, "notes_on_the_results": {"notes": ["HSE06 with spin–orbit coupling wasn't run, since so plain a metal would have no gap with it either."]}, "run_times": {"this_property": ["HSE06 single point with band energies (18 atoms, 40 k-points, bands at 10 k-points): 45 s on 32 vCPUs (AMD EPYC)."]}}